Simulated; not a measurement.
{"property": "XPS core-level shifts at a defect", "host": "zinc-blende InP", "formula": "InP", "space_group": "F-43m", "defect": "P on a site of In next to Se on a site of P", "symbol": "P_In–Se_P(+1)", "charge": 1, "series": ["Core-level shifts of Se in zinc-blende InP", "Core-level shifts of the host's atoms around a guest on a site of P next to P on a site of In in zinc-blende InP"], "method": "Every value is calculated by DFT, and not measured, in the plane-wave PAW program VASP 6.6.1. The cell has 216 sites, on a lattice from r²SCAN in our DFT code, with one mean-value k-point, a cutoff of 320 eV and the PAW files In, P_GW and Se_GW. The In that gets a hole has In_d instead, whose d shell is in the valence, both with the hole and without, but not in the relaxation or the table of atoms. The start is the lowest state of this charge in an earlier search of many sites, shapes and spins, in r²SCAN and HSE06. Its relaxation is in the meta-GGA r²SCAN, as a closed shell. That state's bonds, charges and core levels are used to choose at most three atoms, within 5.5 Å of the defect. On that structure, r²SCAN, the screened hybrid HSE06 and the GGA PBEsol give each one's binding energy as the difference of two total energies (ΔSCF), without and with a whole core hole. Its electron leaves the cell, the valence electrons relax, and the atoms and the other core electrons are held. The hole has no spin, and there is no spin–orbit coupling. Such an energy holds a constant of the PAW file, so only its shift is given, from a reference in the same supercell. Our own code aligns each cell with the perfect one by its far atoms' core levels, and takes out the potential of a charged defect's images, as Kumagai and Oba's point charges (Phys. Rev. B 89, 195205) in the crystal's calculated static permittivity. Bader charges are from critic2, with the smooth valence density summed in the whole density's basins, so they can differ from all-electron ones. The warm-ups start from neutral atoms' density, which in a charged cell draws a harmless warning from VASP's mixer (BRMIX).", "definitions": "A positive shift is to a higher binding energy. It's that between two peaks of one sample, with one Fermi level, in the limit of few defects. A defect that moves the Fermi level also moves all the peaks together, which isn't counted. A charged defect's own potential is counted, with no screening by free carriers or by a nearby defect of the other sign. The initial-state part is from the Kohn–Sham core level in the ground state, and the screening part is the rest, which is negative where the electrons screen the hole better than at the reference. The final state is the one that an SCF with a closed shell reached, and there are no satellites, widths or intensities. Few atoms lie beside a dilute defect, so a shift doesn't show that its peak could be seen. A small v is a vacancy.", "lab_check": "This method missed its lab check, whose mark was a mean miss of 25%. On 36 shifts of a host's atom with one or two known bonds changed, r²SCAN's mean miss was 0.63 eV, or 56% of the measured shifts' mean size (59% in HSE06 and 52% in PBEsol). Of the 34 that were measured at 0.3 eV or more, it gave 33 the right sign and 1 almost no shift, but it gave the smaller shift of Si–H in silicon the wrong sign. All are lines of O, C, Si, Ge or As, so no metal's line was checked, and none was measured at a lone defect in a bulk crystal. They are of the same bond at a surface, at an interface or in a film, where its strain, screening and charge differ. Our shift was too large in 13 of the 14 where our defect was charged (mostly O–H), and too small in 15 of the 22 where it was neutral. On 6 shifts between two forms of a guest, mostly in heavily doped or implanted samples, r²SCAN's mean miss was 2.55 eV (89%), with every sign right. Most of that miss is from two shifts in SiO₂ between forms of opposite charge, which it made about 2.5 times too large.", "known_error": "In our tests in r²SCAN, a cell about twice as large moved 35 shifts at 16 charged defects by a mean 0.02 eV (1.5% of their mean size) and at most 0.08, and 12 shifts at 6 neutral ones by a mean 0.04 eV (6%) and at most 0.15, at a deep defect in silicon. A cutoff of 600 eV with harder PAW files for the light elements moved 20 shifts by a mean 0.01 eV (0.7%). Like atoms' core levels in the perfect cells differ by up to 0.04 eV, and mostly by under 0.01, so a shift of under 0.1 eV means little. Searching 61 defects again, with three times the random moves, found a lower state at 7 of their 183 stable charges (4%).", "notes": ["With one k-point, atoms that should be alike beside a deep defect in silicon can differ in their places and shifts, and the most shifted of them is the one given. This host's narrow gap probably gives it the same error.", "In our tests on a few gas molecules, the frozen core of this PAW file for P made P 2p shifts about 8% larger than all-electron ΔSCF's in PySCF."], "lines": [{"line": "Se 3d", "atom": "Se2", "which": "the defect's own Se", "neighbours_in_r²SCAN": "3 In at 2.61 to 2.62 Å and 1 P at 3.12 Å", "Bader_charge_in_r²SCAN_e": -0.74, "against": "the line of Se_P(+1) in the same crystal", "shift_eV": {"r²SCAN": -0.83, "HSE06": -0.86, "PBEsol": -0.74}, "agreement_between_methods": "The three methods agree on the sign. They span 0.12 eV, or 15% of their mean size.", "parts_in_r²SCAN_eV": {"initial_state": -0.89, "screening": 0.06}, "alignment_and_images_included_in_r²SCAN_eV": -0.02, "reference_sites_in_r²SCAN": [{"neighbours": "4 In at 2.72 to 2.73 Å", "Bader_charge_e": -0.77}]}, {"line": "P 2p", "atom": "P1", "which": "part of the defect itself, on no site of P's own or sharing one", "neighbours_in_r²SCAN": "3 P at 2.25 Å", "Bader_charge_in_r²SCAN_e": 0.09, "against": "the line of P in the perfect crystal", "shift_eV": {"r²SCAN": 1.85, "HSE06": 1.84, "PBEsol": 1.65}, "agreement_between_methods": "The three methods agree on the sign. They span 0.20 eV, or 11% of their mean size.", "parts_in_r²SCAN_eV": {"initial_state": 1.56, "screening": 0.29}, "alignment_and_images_included_in_r²SCAN_eV": 0.16, "reference_sites_in_r²SCAN": [{"neighbours": "4 In at 2.56 Å", "Bader_charge_e": -0.82}]}, {"line": "In 3d", "atom": "In8", "which": "the In whose bonds the defect changes most, or one of several such, which is on or near a site of its own, 2.6 Å from the nearest part of the defect", "neighbours_in_r²SCAN": "3 P at 2.52 to 2.55 Å and 1 Se at 2.62 Å", "Bader_charge_in_r²SCAN_e": 0.86, "against": "the line of In in the perfect crystal", "shift_eV": {"r²SCAN": 0.3, "HSE06": 0.3, "PBEsol": 0.28}, "agreement_between_methods": "The three methods agree on the sign. They span 0.02 eV, or 7% of their mean size.", "parts_in_r²SCAN_eV": {"initial_state": 0.27, "screening": 0.03}, "alignment_and_images_included_in_r²SCAN_eV": 0.16, "reference_sites_in_r²SCAN": [{"neighbours": "4 P at 2.56 Å", "Bader_charge_e": 0.82}]}], "structure_in_r²SCAN": {"shape": "One P lies on a 4-fold site of In, with 3 P at 2.25 Å. One Se lies 0.35 Å from a 4-fold site of P, with 3 In at 2.61 to 2.62 Å and 1 P at 3.12 Å. Those two atoms are 3.12 Å apart.", "largest_force_eV_per_Å": 0.03, "triplet_above_the_closed_shell_at_this_structure_and_k_point_eV": 1.35, "nearest_and_most_shifted_atoms": {"columns": "atom, x, y and z (Å from the defect's middle), Bader charge (e), and initial-state shift (eV; In 3d, P 2p and Se 3d) from its own site in the perfect crystal, or for one of the defect's own atoms from its reference. The initial-state shifts of In are rough here, with the d shell frozen, which has moved them by up to 0.6 eV, or more than their size", "rows": ["P1 0.907 0.899 -0.899 +0.09 +1.56", "Se2 -0.907 -0.899 0.900 -0.74 -0.89", "P3 2.200 -0.398 -2.200 -0.58 +0.88", "P4 2.199 2.200 0.398 -0.58 +0.88", "P5 -0.398 2.193 -2.193 -0.59 +0.88", "In6 -2.325 0.772 2.322 +0.86 +0.29", "In7 -2.325 -2.322 -0.772 +0.86 +0.29", "In8 0.768 -2.320 2.320 +0.86 +0.30", "P9 -3.745 -0.750 3.745 -0.81 +0.14", "P10 -3.745 -3.745 0.750 -0.81 +0.14", "P11 -0.749 -3.745 3.744 -0.81 +0.14", "In12 3.657 -2.070 -0.757 +0.83 +0.45", "In13 3.657 0.757 2.070 +0.83 +0.45", "In14 0.755 -2.069 -3.657 +0.83 +0.46", "In15 0.755 3.657 2.069 +0.83 +0.46", "In16 -2.070 0.756 -3.655 +0.83 +0.46", "In17 -2.070 3.656 -0.756 +0.83 +0.46"]}, "references": {"Se_P(+1)": "One Se lies on a 4-fold site of P, with 4 In at 2.72 to 2.73 Å."}, "primitive_cell_Å": ["2.9534 -2.9534 0.0000", "-2.9534 0.0000 -2.9533", "2.9534 2.9534 0.0000"], "supercell_matrix": [[-3, -6, -3], [-3, 0, 3], [-3, 0, -3]], "nearest_image_Å": 17.7}, "run_times": ["r²SCAN relaxation in VASP, with core levels and a triplet's single point, 2 runs (216 atoms): 1,440 to 1,819 s each on 16 vCPUs (AMD EPYC, Intel Xeon).", "r²SCAN relaxation of the perfect cell in VASP, with core levels (216 atoms): 286 s on 16 vCPUs (Intel Xeon).", "r²SCAN single point in VASP, and its Bader charges in critic2, 3 runs (216 atoms): 446 to 649 s each on 16 vCPUs (AMD EPYC, Intel Xeon).", "r²SCAN single points without a core hole and with each, in VASP, from a semilocal warm-up, 5 runs (216 atoms): 763 to 1,276 s each on 16 vCPUs (AMD EPYC).", "HSE06 single point without a core hole, in VASP, from a semilocal warm-up, 5 runs (216 atoms): 2,152 to 2,908 s each on 16 vCPUs (AMD EPYC, Intel Xeon).", "HSE06 single point with a core hole, in VASP, from a semilocal warm-up, 6 runs (216 atoms): 1,941 to 2,738 s each on 16 vCPUs (AMD EPYC, Intel Xeon).", "PBEsol single points without a core hole and with each, in VASP, from a semilocal warm-up, 5 runs (216 atoms): 291 to 674 s each on 16 vCPUs (AMD EPYC, Intel Xeon).", "PBEsol single point without a core hole, in VASP, from a semilocal warm-up (216 atoms): 126 s on 16 vCPUs (Intel Xeon)."]}